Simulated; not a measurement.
{"step": "RuF5* + Si* → RuF4* + SiF*", "covered_by": "Si*, 14 in the cell, or 14.4 a nm²", "face": "CsCl-type RuSi(110)", "about": "Part of a network of reactions for the thermal atomic layer deposition of RuSi on itself. The slab was cut from the crystal at rev-vdW-DF2's lattice (a = 2.931 Å), and is 6.3 Å thick, with its lowest 50% of atoms held and Ru and Si outermost. In rev-vdW-DF2 it had the lowest surface energy of 8 endings of 5 low-index faces that aren't polar, each in its smallest cell, at chemical potentials midway between those of the film's equilibria with its two neighbouring solids. In rev-vdW-DF2's tests of this slab with Cl, CO and an adatom, a finer k-mesh than the energies' moved an energy of adsorption by up to 0.03 eV (1.5%), a wider cell (where the site was the same) by 0.02 eV (1.1%), and more held layers by 0.04 eV (2.2%), where the percentages are of those energies' mean size. The film is taken to be this form of the crystal, though it may grow in another, or be amorphous.", "method": "Plane-wave PAW DFT in our DFT code. rev-vdW-DF2 made the structures and vibrations, from starts that learned potentials proposed, and r²SCAN+rVV10, optB88-vdW and RPBE are single points on those structures. optB88-vdW is close kin to rev-vdW-DF2, so their agreement shows little. RPBE has no dispersion, so it binds large fragments too weakly, to the slab and to each other. A star marks what is adsorbed. Energies are electronic, with no zero-point energy unless they say so. PET-MAD ran with D3 dispersion. The slab is Ru32Si32, with its lowest 32 atoms held, in a cell of 0.97 nm² by 25 Å, with a dipole correction. Its k-mesh is 2×2 shifted for structures and 3×3 for energies, which are extrapolated from a Gaussian smearing of 0.2 eV. Each energy had a search for lower electronic states. rev-vdW-DF2's also tested for a magnet, and the other methods have spin only where it found one. In a bond or a structure the slab's atoms are marked (s) and the layer's (l), and z is from the slab's highest atom under the layer alone. Atoms count as bonded within 1.22 times the sum of their covalent radii plus 0.1 Å, and hollows of different stacking aren't told apart. Wavenumbers are with the slab held still, so by the reduced mass the stretch of a bond to one of its atoms is too low, by up to about half where that atom is much the lighter. The layer is held still too, so the stretch of a heavy atom's bond to one of its light atoms can be several times too low. The layer serves as the surface. Its atoms stay near their places in the lowest arrangement found in which all touch the slab, and none of the slab's moves by over about 1.8 Å. Each energy is taken against that layer alone. Whatever the equation names is added to the whole layer. Whether such a layer would form, or last at a process's temperature, isn't tested here. Each reactant and product is at its lowest found, in a cell of its own with the whole layer.", "the_layer_alone_in_rev-vdW-DF2": {"copies_by_their_bonds": {"Si to 1 Ru and 1 Si": 10, "Si to 2 Ru and 1 Si": 4}, "contacts_of_bonding_length_between_copies": {"Si–Si": 22}}, "search": "The learned potential PET-MAD began 36 scans and 80 guesses with the bonds half made, and refined the lowest. Another search began from a low pose of RuF5* that DFT had relaxed. DFT tried only the lowest few paths, and a lower one may exist. Moves between sites are taken to be faster than the step.", "known_errors": ["Against 15 barriers of small molecules on Ru, Rh, Ir and NiAl, derived from measurements (three are those of functionals that match molecular beams, one of them RPBE), the mean absolute error was 0.41 eV (46% of the mean size) in rev-vdW-DF2, 0.50 (55%) in r²SCAN+rVV10, 0.35 (39%) in optB88-vdW and 0.16 (18%) in RPBE. On average rev-vdW-DF2 put the 7 from the gas 0.56 eV (77%) too low, the 5 splittings on the surface 0.29 eV (31%) too low and the 3 recombinations 0.28 eV (22%) too high. In rev-vdW-DF2, 29 differences between them of over 0.2 eV (0.87 on average) were 58% off, and 86% had the right sign. So rev-vdW-DF2 missed our pass mark (0.2 eV and 25%, with differences under 50% off and 85% right in sign). RPBE met it. Trends between faces are barely tested. No measured case had a halogen, a precursor or a large ligand, or was on Mo or a silicide.", "In all 26 whole reactions that were checked against tabulated enthalpies (of metal halides, carbonyls and RuO₄), all four methods put the way from the gaseous precursor to the film too far uphill, by a mean 1.6 to 1.9 eV a molecule (47% to 57% of the mean size). Their spread doesn't show this error, and how it's shared among the steps is unknown.", "That check is of clean faces. Among spectators only two values were checked, water's binding among O on Ru and CO's barrier to burning among O on Rh (with 0.44 of a layer, against the measured 0.5), and the mean absolute error was 0.18 eV (20% of the mean size) in rev-vdW-DF2, 0.33 (37%) in r²SCAN+rVV10, 0.18 (21%) in optB88-vdW and 0.27 (30%) in RPBE. These are too few for a pass.", "A lower arrangement may exist. A fragment that is no step's reactant has seldom had such a start.", "Of 161 random states and tops on covered faces, a search twice as long from another seed found one lower by over 0.1 eV for 29 (18%), by 1.12 eV at most, and only a higher one for 25. It found one for 1 of the 2 that had none.", "In 14 random cases with no spin in the narrower cells, VASP's r²SCAN+rVV10 gave the saddles' heights over their two ends within 0.008 eV of this program's on average (1.0% of their mean size), and 0.04 eV at worst."], "outcome": "On the lowest proposed path DFT couldn't converge this step's saddle, so the barrier is only an estimate, which may be too high or too low. The top is no stationary point: DFT relaxed it with its reacting coordinates held where PET-MAD's path was highest, and with springs on any other bond within the adsorbate that was about to part. Its distances from the slab were held too, as a first relaxation slid away from that point or was otherwise unsound. ", "in_rev-vdW-DF2": {"apart": {"RuF5*": "Ru to 2 Si; F to 1 Si (×4)", "Si*": "Si to 3 Si"}, "at_the_top": {"bonds_to_the_slab_Å": {"Ru1–Si(l)": [2.33, 2.33, 2.96], "F3–Si(l)": [1.7], "F5–Si(l)": [1.75], "F6–Si(l)": [1.69], "Si7–Si(l)": [2.31, 2.35, 2.38]}, "own_bonds_Å": {"Ru1–F2": 1.91, "Ru1–F3": 2.25, "Ru1–F4": 1.97, "Ru1–F5": 2.18, "Ru1–F6": 2.27}, "bader_charge_e": -2.36, "bader_charges_e": {"Ru1": 0.85, "F2": -0.6, "F3": -0.84, "F4": -0.61, "F5": -0.82, "F6": -0.79, "Si7": 0.45}, "work_function_eV": {"the_layer_alone": 4.31, "with_it": 5.98}, "wavenumbers_cm-1": "145i 58 77 113 140 149 166 185 199 207 231 242 269 273 296 324 431 489 513 535 585", "structure_Å": "Ru1 0.00 0.00 4.09; F2 -0.22 -0.96 5.73; F3 -2.20 -0.43 3.96; F4 1.86 0.43 4.56; F5 0.84 -1.87 3.34; F6 -0.90 1.98 4.74; Si7 -1.01 -4.07 3.95; Si(l) -0.54 -2.36 2.38; Si(l) -0.82 1.92 3.05; Si(l) 0.90 0.41 1.97; Si(l) -2.57 -1.00 2.40; Si(l) 0.49 -4.92 2.41; Si(l) -2.54 -4.75 2.30"}}, "notes": ["The equation's Si* is a further atom on the whole layer, which is often bound more weakly than the layer's own, and its coverage isn't the layer's. Handing the same piece to the layer's own atoms is another step, the plain splitting."], "doubts": ["Some of these results are doubtful; see the notes after them."], "notes_on_the_results": {"doubts": ["In rev-vdW-DF2 1 of 5 starts of RuF5* didn't stay as they were. The lowest of those became RuF* + 4 F*, 3.61 eV below the given state, which may be short-lived.", "On PET-MAD 34 of 112 starts of RuF5* broke up, so it may split as it lands. Its state is only the lowest that stayed whole.", "Si* moves distant atoms of the slab or the layer by up to 0.64 Å, so its energy may include a change of the face itself.", "In rev-vdW-DF2 1 of 5 starts of Si* didn't stay as they were. The lowest of those left the surface or changed its bonds, 0.05 eV above the given state.", "The top moves an atom of the slab or the layer by 0.9 Å, so it doesn't simply lie on the face as that was cut."]}, "run_times": ["a search for a fragment's layers with the learned potential PET-MAD (84 atoms): 1,604 s on 16 vCPUs (AMD EPYC).", "anneals by molecular dynamics, and relaxations with a learned potential, and not DFT (78 atoms): 102 s on one shared H100.", "relaxations with a learned potential, and not DFT (78 atoms): 2 s on one shared H100.", "rev-vdW-DF2 relaxation of a slab in our DFT code, 5 runs (78 atoms): 53 to 91 s each on 16 vCPUs (AMD EPYC).", "rev-vdW-DF2 single point on a slab in our DFT code, with a search for lower electronic states, 4 runs (78 to 85 atoms): 32 to 345 s each on 16 vCPUs (AMD EPYC, Intel Xeon).", "a search for a fragment's poses with the learned potential PET-MAD (84 atoms): 1,617 s on 16 vCPUs (Intel Xeon).", "a search for a step's saddles with the learned potential PET-MAD, 3 runs (85 atoms): 2,697 to 4,581 s each on 16 vCPUs (Intel Xeon).", "rev-vdW-DF2 search for a saddle and its ends in our DFT code, with the learned potential PET-MAD choosing the steps, 2 runs (85 atoms): 1,904 to 2,261 s each on 16 vCPUs (AMD EPYC, Intel Xeon).", "r²SCAN+rVV10 single point on a slab in our DFT code, with a search for lower electronic states, 2 runs (78 to 85 atoms): 114 to 149 s each on 16 vCPUs (AMD EPYC, Intel Xeon).", "optB88-vdW single point on a slab in our DFT code, with a search for lower electronic states, 2 runs (78 to 85 atoms): 37 to 88 s each on 16 vCPUs (AMD EPYC, Intel Xeon).", "RPBE single point on a slab in our DFT code, with a search for lower electronic states, 2 runs (78 to 85 atoms): 26 to 43 s each on 16 vCPUs (AMD EPYC, Intel Xeon).", "rev-vdW-DF2 relaxation of a held top in our DFT code, with the learned potential PET-MAD choosing the steps (85 atoms): 159 s on 16 vCPUs (AMD EPYC).", "rev-vdW-DF2 force constants of an adsorbate by finite differences in our DFT code, 2 runs (85 atoms): 680 to 877 s each on 16 vCPUs (Intel Xeon)."]}